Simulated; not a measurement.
{"title": "The residual resistivity of RuAl (CsCl type) with Ta on sites of Al, 2.8 for each 100 of all its sites, which is 6% of its Al sites", "composition, at.%": {"Ru": 50.0, "Al": 47.2, "Ta": 2.8}, "the perfect crystal": "RuAl (CsCl type), Pm-3m (221)", "series": ["The residual resistivity of RuAl (CsCl type) with Ta on sites of Al", "The residual resistivity of RuAl (CsCl type) with defects, about 3 for each 100 of all the crystal's sites", "The residual resistivity of aluminides with Ta on sites of Al, about 3 for each 100 of all the crystal's sites"], "method": "The Kubo–Greenwood formula, summed by our own script on the levels and velocities of plane-wave PAW DFT in VASP 6.6.1, in r²SCAN, PBEsol and LDA, all on structures that PBEsol relaxed at 400 eV on 2×2×2 k-points. Each method has one self-consistent run on each cell, on 8 other inequivalent k-points, at 400 eV, with a Gaussian smearing of 0.1 eV and the PBE PAW datasets Al, Ru and Ta. The runs have no spin, and no moments were tried. A periodic cell conducts perfectly by itself, so each one's conductivity, as a mean over directions, was summed with an added scattering rate η of 0.1 to 0.5 eV (a Lorentzian's half width), and fitted to 1/(ρ + aη) + cη. The result is the cells' mean ρ, and the extrapolation is our own. The atoms are at rest, so it leaves out phonons, as well as grain boundaries, surfaces, spin–orbit coupling and localisation beyond the cell.", "structures found by": "Three supercells of different shapes each had 106 Ru and 106 Al sites. In each, 6 random Al atoms were replaced by Ta. Each cell was shaken and relaxed on the learned potential PET-MAD, and PBEsol then relaxed its atoms and its cell. The disorder is frozen in, and wasn't annealed. We didn't calculate whether the crystal would hold so much, or would hold it in this form, so a real film may instead have other defects, clusters or a second phase.", "our tests": "We compared about 680 of our results with about 3 defects for each 100 sites, in PBEsol, with the dilute limit by another method and program, which they needn't match exactly. In hosts with ample carriers, about 530 defects with no spin gave a median of 0.99 times that limit, with four fifths between 0.78 and 1.22 times, and all between 0.3 and 2.5. Another 70 weak scatterers, whose limit is under 5 µΩ·cm, gave 0.8 to 2.3 times, and 34 that were run with spin 0.2 to 1.9. In semimetals and other hosts with few carriers, 46 gave 0.1 to 3.3 times. That leaves out the cases that we call unresolved and ten whose guests lay in another place, and no larger amount was compared. The functionals share these errors, so their spread is no bound on them.", "lab check": "This method narrowly passed its lab check on crystals. r²SCAN (or PBEsol, for three with moments) was off by a factor of 1.32 on average, where our limit for passing is 1.35, against the measured residual resistivities of 21 crystals with 2 to 26% of vacancies or solutes. It gave 0.6 to 1.3 times the measured value, but 3.5 times for one nitride whose perfect crystal is unstable. It put in the right order all ten pairs that differ only in amount, and whose measured values differ by over 20%. None had interstitials or exchanged atoms, and none was of NiAl, TiN, Ru, Mo, Rh or Ir.", "results": {"r²SCAN": {"the residual resistivity, in µΩ·cm": 11.2, "the same from each cell alone, µΩ·cm": [10.8, 10.8, 12.1], "the same from η of 0.2 to 0.6 eV, µΩ·cm": 12.2, "the same for the perfect crystal, which should give zero, µΩ·cm": 0.2, "states at the Fermi level, per eV and atom": 0.74, "the perfect crystal's states there": 0.78}, "PBEsol": {"the residual resistivity, in µΩ·cm": 11.4, "the same from each cell alone, µΩ·cm": [11.0, 11.0, 12.4], "the same from η of 0.2 to 0.6 eV, µΩ·cm": 12.4, "the same for the perfect crystal, which should give zero, µΩ·cm": 0.2, "states at the Fermi level, per eV and atom": 0.77, "the perfect crystal's states there": 0.81}, "LDA": {"the residual resistivity, in µΩ·cm": 11.5, "the same from each cell alone, µΩ·cm": [11.1, 11.1, 12.5], "the same from η of 0.2 to 0.6 eV, µΩ·cm": 12.5, "the same for the perfect crystal, which should give zero, µΩ·cm": 0.2, "states at the Fermi level, per eV and atom": 0.77, "the perfect crystal's states there": 0.81}}, "the methods' range, as % of their mean": 3, "the resistivity over the number of defects for each 100 of all the sites, µΩ·cm": {"r²SCAN": 4.0, "PBEsol": 4.0, "LDA": 4.1}, "the relaxed cells, in PBEsol": {"density, g/cm³": 8.52, "the perfect crystal's density, g/cm³": 8.06, "swelling over the perfect crystal with as many sites, % by volume (unsure by 0.5 points or more)": 1.0, "the largest principal strain of any cell against the perfect crystal, at equal volumes, % (unsure by up to 2 points)": 0.2, "rms move of the atoms from their sites, Å": 0.02, "shortest and typical distance from an atom of the first element to the nearest of the second, Å": {"Ta–Ta": [3.1, 4.71], "Ta–Al": [2.91, 2.97], "Ta–Ru": [2.57, 2.6], "Al–Al": [2.92, 2.96], "Al–Ru": [2.55, 2.57], "Ru–Ru": [2.92, 2.96]}}, "the first cell": {"vectors, Å": [[-0.002, -11.947, 5.976], [2.985, -5.974, -11.953], [14.93, 2.989, 2.988]], "atoms, Å": [["Al", 4.45, -10.48, -7.49], ["Al", 4.47, -16.41, -4.49], ["Al", 4.46, -13.45, -4.49], ["Al", 4.47, -13.44, -1.49], ["Al", 4.46, -10.47, -4.47], ["Al", 4.45, -10.46, -1.47], ["Al", 4.46, -10.46, 1.49], ["Al", 4.47, -10.45, 4.48], ["Al", 4.46, -7.47, -4.48], ["Al", 4.47, -7.47, -1.46], ["Al", 4.46, -7.45, 1.48], ["Al", 4.46, -7.47, 4.46], ["Al", 4.46, -4.46, -7.5], ["Al", 4.47, -4.46, -4.47], ["Al", 4.47, -4.46, -1.47], ["Al", 4.49, -4.5, 1.48], ["Al", 7.48, -10.48, -7.49], ["Al", 4.47, -13.45, 1.48], ["Al", 4.48, -1.48, -1.47], ["Al", 4.46, -1.52, 1.49], ["Al", 7.46, -16.41, -4.5], ["Al", 7.43, -13.44, -4.49], ["Al", 7.45, -13.44, -1.48], ["Al", 7.47, -10.46, -1.47], ["Al", 7.47, -10.45, 1.48], ["Al", 7.47, -7.47, -7.48], ["Al", 7.47, -7.46, -1.47], ["Al", 7.47, -7.46, 1.48], ["Al", 7.49, -7.48, 4.46], ["Al", 10.47, -13.43, -4.48], ["Al", 7.47, -4.46, -7.48], ["Al", 7.47, -4.44, -4.46], ["Al", 7.47, -4.47, -1.48], ["Al", 7.47, -4.48, 1.49], ["Al", 7.49, -4.49, 4.46], ["Al", 7.45, -13.43, 1.5], ["Al", 7.47, -1.5, -1.49], ["Al", 7.47, -1.51, 1.5], ["Al", 10.47, -7.46, -7.5], ["Al", 7.47, -10.45, 7.46], ["Al", 10.48, -13.45, -1.47], ["Al", 10.47, -10.46, -4.48], ["Al", 10.47, -10.47, -1.47], ["Al", 10.46, -10.46, 1.48], ["Al", 10.46, -10.45, 4.48], ["Al", 10.47, -7.47, -4.47], ["Al", 10.47, -7.45, -1.48], ["Al", 10.47, -7.45, 1.47], ["Al", 10.46, -7.46, 4.48], ["Al", 13.46, -13.4, -4.49], ["Al", 10.46, -4.47, -4.48], ["Al", 10.47, -4.46, -1.48], ["Al", 10.45, -4.48, 1.49], ["Al", 10.45, -4.48, 4.48], ["Al", 10.47, -1.5, -4.49], ["Al", 10.47, -1.5, -1.49], ["Al", 10.49, -1.52, 1.49], ["Al", 13.45, -7.48, -7.47], ["Al", 10.48, 1.5, 1.49], ["Al", 13.45, -13.42, -1.49], ["Al", 13.43, -10.45, -4.48], ["Al", 13.43, -10.45, -1.5], ["Al", 13.42, -10.43, 1.48], ["Al", 13.42, -10.44, 4.48], ["Al", 13.45, -7.48, -4.47], ["Al", 13.44, -7.46, -1.5], ["Al", 13.44, -7.46, 1.49], ["Al", 13.43, -7.47, 4.48], ["Al", 13.43, -7.46, 7.47], ["Al", 13.46, -4.48, -7.47], ["Al", 13.44, -4.5, -4.49], ["Al", 13.44, -4.49, -1.5], ["Al", 13.43, -4.5, 1.51], ["Al", 13.44, -4.48, 4.48], ["Al", 16.42, -10.45, -4.49], ["Al", 13.45, -1.48, -4.47], ["Al", 13.42, -1.49, -1.49], ["Al", 13.43, -1.49, 1.51], ["Al", 13.42, -1.51, 4.46], ["Al", 13.42, 1.52, 1.51], ["Al", 16.41, -4.48, -7.48], ["Al", 16.4, -13.42, -1.51], ["Al", 16.42, -10.45, -1.49], ["Al", 16.42, -10.44, 1.48], ["Al", 1.48, -13.43, 1.5], ["Al", 16.41, -7.48, -4.48], ["Al", 16.41, -7.48, -1.48], ["Al", 1.49, -10.46, -1.49], ["Al", 1.49, -10.46, 1.49], ["Al", 1.49, -10.46, 4.48], ["Al", 16.41, -4.49, -4.49], ["Al", 16.41, -4.49, -1.48], ["Al", 1.49, -7.48, -1.49], ["Al", 1.48, -7.46, 1.49], ["Al", 4.45, -13.46, -7.49], ["Al", 16.41, -1.48, -4.49], ["Al", 1.48, -4.48, -1.48], ["Al", 1.48, -4.49, 1.48], ["Al", 1.49, -1.48, -1.48], ["Al", 4.47, -7.47, -10.48], ["Ru", 14.92, -2.99, 5.97], ["Ru", 17.91, -14.93, -2.98], ["Ru", 2.98, -14.93, -5.98], ["Ru", 2.97, -14.93, -2.99], ["Ru", 2.98, -11.95, -5.98], ["Ru", 2.98, -11.95, -2.99], ["Ru", 2.97, -11.95, 0.0], ["Ru", 2.98, -11.95, 2.99], ["Ru", 2.95, -8.98, -8.99], ["Ru", 2.97, -8.97, -5.97], ["Ru", 2.99, -8.96, -2.98], ["Ru", 2.97, -8.96, 0.01], ["Ru", 2.98, -8.96, 2.98], ["Ru", 2.96, -5.95, -8.99], ["Ru", 2.98, -5.97, -5.98], ["Ru", 3.0, -5.98, -2.97], ["Ru", 2.97, -5.97, 0.0], ["Ru", 2.98, -5.97, 2.98], ["Ru", 2.99, -2.98, -5.99], ["Ru", 2.99, -2.96, -2.97], ["Ru", 2.97, -2.99, 0.0], ["Ru", 2.99, 0.0, 0.01], ["Ru", 5.96, -14.93, -5.99], ["Ru", 5.97, -14.93, -2.99], ["Ru", 5.94, -11.96, -6.0], ["Ru", 5.94, -11.96, -2.96], ["Ru", 5.96, -11.94, 0.0], ["Ru", 5.95, -11.96, 2.97], ["Ru", 5.98, -8.99, -8.98], ["Ru", 5.97, -8.99, -5.98], ["Ru", 5.95, -8.96, -2.97], ["Ru", 5.97, -8.96, 0.0], ["Ru", 5.95, -8.94, 2.96], ["Ru", 5.96, -8.93, 5.98], ["Ru", 5.99, -5.95, -8.99], ["Ru", 5.97, -5.93, -5.98], ["Ru", 5.94, -5.95, -2.96], ["Ru", 5.98, -5.97, -0.01], ["Ru", 5.98, -5.98, 2.99], ["Ru", 5.97, -3.0, -5.98], ["Ru", 5.96, -2.98, -2.98], ["Ru", 5.97, -2.98, 0.0], ["Ru", 5.97, -2.99, 2.99], ["Ru", 5.96, -0.01, 0.02], ["Ru", 8.94, -14.9, -3.01], ["Ru", 8.98, -11.98, -6.0], ["Ru", 8.98, -11.98, -2.96], ["Ru", 8.96, -11.96, 0.0], ["Ru", 8.98, -11.96, 2.97], ["Ru", 8.98, -8.96, -5.99], ["Ru", 8.99, -8.96, -2.96], ["Ru", 8.96, -8.96, 0.0], ["Ru", 8.99, -8.94, 2.96], ["Ru", 8.98, -8.94, 5.99], ["Ru", 8.94, -5.99, -8.98], ["Ru", 8.96, -5.97, -5.98], ["Ru", 8.99, -5.95, -2.96], ["Ru", 8.96, -5.96, 0.0], ["Ru", 8.97, -5.98, 2.98], ["Ru", 8.95, -2.97, -5.96], ["Ru", 8.97, -2.98, -2.98], ["Ru", 8.96, -2.98, 0.0], ["Ru", 8.97, -2.99, 2.98], ["Ru", 8.98, -0.02, 0.02], ["Ru", 11.97, -14.91, -3.01], ["Ru", 11.95, -11.95, -5.98], ["Ru", 11.95, -11.95, -2.99], ["Ru", 11.95, -11.95, 0.0], ["Ru", 11.94, -11.94, 2.99], ["Ru", 11.94, -8.96, -5.98], ["Ru", 11.94, -8.96, -2.98], ["Ru", 11.94, -8.95, -0.01], ["Ru", 11.94, -8.95, 2.98], ["Ru", 11.94, -8.95, 5.97], ["Ru", 11.98, -5.99, -8.99], ["Ru", 11.96, -5.99, -5.97], ["Ru", 11.94, -5.97, -2.99], ["Ru", 11.95, -5.97, 0.0], ["Ru", 11.94, -5.97, 2.99], ["Ru", 11.95, -5.97, 5.97], ["Ru", 11.98, -2.97, -5.96], ["Ru", 11.96, -2.99, -2.99], ["Ru", 11.96, -2.99, 0.0], ["Ru", 11.94, -3.0, 2.99], ["Ru", 11.95, 0.0, 0.0], ["Ru", 11.94, 0.0, 2.99], ["Ru", 14.92, -14.92, -2.99], ["Ru", 14.93, -11.93, -2.99], ["Ru", 14.92, -11.94, 0.0], ["Ru", 14.91, -11.92, 2.97], ["Ru", 14.93, -8.97, -5.98], ["Ru", 14.93, -8.97, -2.98], ["Ru", 14.92, -8.96, 0.0], ["Ru", 14.92, -8.96, 2.98], ["Ru", 14.92, -8.96, 5.98], ["Ru", 14.93, -5.98, -5.98], ["Ru", 14.94, -5.97, -2.98], ["Ru", 14.93, -5.97, 0.0], ["Ru", 14.93, -5.98, 2.99], ["Ru", 14.92, -5.98, 5.97], ["Ru", 14.93, -2.98, -5.97], ["Ru", 14.91, -3.0, -3.0], ["Ru", 14.9, -3.0, 0.03], ["Ru", 14.92, -2.99, 2.98], ["Ru", 14.9, 0.03, 0.02], ["Ru", 14.92, 0.0, 2.99], ["Ta", 4.46, -7.47, -7.52], ["Ta", 7.48, -10.53, -4.47], ["Ta", 7.47, -10.45, 4.47], ["Ta", 7.46, -7.42, -4.45], ["Ta", 10.48, -4.46, -7.49], ["Ta", 1.47, -4.46, -4.46]]}, "run_times": ["relaxations with the learned potential PET-MAD, and not DFT, 4 runs (212 atoms): 24 to 30 s each on 4 vCPUs (AMD EPYC).", "PBEsol relaxation, in VASP, 4 runs (212 atoms): 563 to 1,034 s each on 32 vCPUs (AMD EPYC, Intel Xeon).", "r²SCAN single point with optical matrix elements, in VASP, 6 runs (212 atoms): 1,900 to 3,380 s each on 32 vCPUs (AMD EPYC).", "PBEsol single point with optical matrix elements, in VASP, 6 runs (212 atoms): 965 to 2,127 s each on 32 vCPUs (AMD EPYC, Intel Xeon).", "LDA single point with optical matrix elements, in VASP, 6 runs (212 atoms): 1,801 to 2,508 s each on 32 vCPUs (AMD EPYC)."]}